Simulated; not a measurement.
{"formula": "Mg2Pd2Al", "space_group": "Immm", "property": "plasma frequency and Fermi velocity", "method": {"name": "r²SCAN", "program": "The DFT code and BoltzTraP2 26.3.1", "known_error": "In our tests on 28 metals, its plasma frequencies missed the measured ones by 13% in the median and were mostly too high, most of all in the magnets Fe and FeSn, at 1.7 and 2.6 times the measured."}, "notes": ["BoltzTraP2 interpolated the bands from 1024 irreducible k-points. The sums over the Fermi surface are at 300 K, without spin–orbit coupling. The plasma frequency is Drude's, unscreened. All electrons are taken to have one mean free path λ, which isn't calculated. Correlations that make electrons heavier are left out."], "values": {"plasma_frequency_eV": 6.68, "rms_fermi_velocity_1e5_m_per_s": 9.19, "resistivity_times_mean_free_path_1e-16_ohm_m2": 10.9, "lowest_plasma_frequency_eV": 4.81, "highest_plasma_frequency_eV": 8.31, "resistivity_times_mean_free_path_along_best_axis_1e-16_ohm_m2": 7.36, "resistivity_times_mean_free_path_along_worst_axis_1e-16_ohm_m2": 18.7}, "structure": {"cell": {"a": 4.031, "b": 5.543, "c": 7.746}, "sites": [["Mg", "4i", 0, 0, 0.3061], ["Pd", "4g", 0, 0.257, 0], ["Al", "2b", 0, 0.5, 0.5]], "relaxed_in": "r²SCAN", "starting_structure": "a calculated one from the Alexandria database"}, "ground_state": {"method": "r²SCAN", "program": "dft", "energy_above_hull_meV_per_atom": 77, "magnetic_order": "none"}, "notes_on_the_results": {"notes": ["The plasma frequency is 8.31 eV along a, 6.46 along c and 4.81 along b, with a root mean square of 6.68. On their own k-mesh, these sums have 0.35 states per eV and atom at the Fermi level.", "The resistivity times λ is 7.36 × 10⁻¹⁶ Ω m² along a, 11.6 along c and 18.7 along b, with a harmonic mean of 10.9."]}, "run_times": {"this_property": ["r²SCAN single point with band energies, 4 runs (5 atoms, 576 k-points): from 9 s (bands at 152 k-points) to 18 s (bands at 320 k-points) on 4 vCPUs (AMD EPYC), summing to 58 s.", "r²SCAN single point with band energies (5 atoms, 576 k-points, bands at 1,024 k-points): 9 s on 16 vCPUs (AMD EPYC).", "BoltzTraP2, band interpolation and Boltzmann transport, 3 runs (5 atoms, 3 bands): from 9 s (152 irreducible k-points) to 13 s (1,024 irreducible k-points) on 4 vCPUs (AMD EPYC), summing to 31 s.", "Together these used 8.3 vCPU-minutes."]}}